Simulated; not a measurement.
{"material": "In(101) on Na₂O(111) (antifluorite structure)", "family": "metal films on ceramics with which they would react", "design": {"metal": "In(101)", "substrate": "Na2O(111)"}, "interface": "In(101) on Na₂O(111) (antifluorite structure)", "metal_structure": "body-centred tetragonal", "model": "A clean film on a clean face, at 0 K. It is strained to a common cell with at least six of its atoms to a layer, and never to a smaller one or a multiple of that, even where the two lattices match, so it usually meets the face at many different sites. The work of adhesion is the work to part them, or twice the metal's surface energy if that is less. The contact angle follows from it by the Young–Dupré equation.", "method": "r²SCAN+rVV10 with PAW at 450 eV, in the DFT code. The learned potential PET-MAD searched for the face's reconstruction and the film's placing, and DFT relaxed the lowest that it found, with the ceramic's lower half held and the film's outer layers rigid. There is no dipole correction. Each material's crystal and surface energy, and an insulator's band edges, were calculated once beforehand, and aren't among this design's timed runs.", "check_against_measurements": {"summary": "This method failed its check. On 45 pairs that would react, changes in the work of adhesion were 1.3 J/m² from those of liquid drops, mostly read at second hand, where 0.45 was allowed and predicting none gives 0.94. Under half of the large changes had the right sign. The drops' works were divided by 0.78, for temperature. A real drop lies on the products of its reaction, while this film lies on the unreacted crystal. The angle was not scored, and the height and any barrier are unchecked.", "properties": {}}, "caution": "Some of these results are doubtful; see the notes after them.", "work_of_adhesion_J_per_m2": 0.57, "work_to_part_J_per_m2": 0.57, "work_to_part_before_sides_relax_J_per_m2": 0.92, "work_to_part_by_PET_MAD_J_per_m2": 0.44, "given_back_as_sides_relax_J_per_m2": {"film": 0.11, "ceramic": 0.24}, "contact_angle_degrees": 84, "metal_surface_energy_J_per_m2": 0.52, "ceramic_surface_energy_mean_of_both_faces_J_per_m2": 0.49, "first_layer_above_highest_ceramic_atom_angstrom": 2.6, "first_layer_to_nearest_ceramic_atom": {"In–Na": {"least_angstrom": 3.03, "mean_angstrom": 3.31, "film_atoms": 12, "film_atoms_near_the_least": 6, "near_means_within_angstrom": 0.35}, "In–O": {"least_angstrom": 2.15, "mean_angstrom": 3.86, "film_atoms": 12, "film_atoms_near_the_least": 2, "near_means_within_angstrom": 0.35}}, "in_the_top_angstrom_of_a_cell_of_the_bare_face": "1 Na and 1 O", "area_angstrom2": 116.9, "film_principal_strains": [0.0451, -0.0184], "angle_as_laid_between_film_shortest_in_plane_bond_and_face_shortest_repeat_degrees": 15.3, "k_mesh": [3, 2, 1], "electron_barrier_with_HSE06_edges_eV": 1.74, "ceramic_HSE06_gap_on_its_mesh_eV": 3.55, "barrier_range_over_the_middle_atoms_eV": 0.92, "barrier_definition": "The bulk's HSE06 conduction edge, lined up on the electrostatic potential at the slab's middle atoms, less the slab's r²SCAN+rVV10 Fermi level. The range is the span of those atoms' line-ups. That span is between single sites of a thin, relaxed slab, and isn't the mean's error. In 173 test designs the innermost atoms alone moved the mean by at most about 0.25 eV.", "bulk_HSE06_and_r2SCAN_edges_seconds_on_16_CPUs": 11, "crystals": ["Na₂O is indexed in Fm-3m, with a = 5.478 Å, as DFT relaxed it. It started from the Crystallography Open Database's entry 1010876, which PET-MAD relaxed first."], "structure_relaxed_by_PET_MAD": {"cell_angstrom": [[7.747, 6.709, 0.0], [-5.81, 10.063, 0.0], [0.0, 0.0, 29.96]], "elements": ["Na", "Na", "Na", "Na", "Na", "Na", "Na", "Na", "Na", "O", "O", "O", "O", "O", "O", "O", "O", "O", "Na", "Na", "Na", "Na", "Na", "Na", "Na", "Na", "Na", "Na", "Na", "Na", "Na", "Na", "Na", "Na", "Na", "Na", "O", "O", "O", "O", "O", "O", "O", "O", "O", "Na", "Na", "Na", "Na", "Na", "Na", "Na", "Na", "Na", "Na", "Na", "Na", "Na", "Na", "Na", "Na", "Na", "Na", "O", "O", "O", "O", "O", "O", "O", "O", "O", "Na", "Na", "Na", "Na", "Na", "Na", "Na", "Na", "Na", "In", "In", "In", "In", "In", "In", "In", "In", "In", "In", "In", "In", "In", "In", "In", "In", "In", "In", "In", "In", "In", "In", "In", "In", "In", "In", "In", "In", "In", "In", "In", "In", "In", "In", "In", "In", "In", "In", "In", "In", "In", "In", "In", "In", "In", "In", "In", "In"], "positions_angstrom": [[-0.001, 8.944, 5.5], [1.935, 12.298, 5.5], [-3.875, 8.944, 5.5], [1.935, 5.589, 5.5], [3.872, 8.944, 5.5], [-1.938, 5.589, 5.5], [-1.938, 12.298, 5.5], [5.809, 5.589, 5.5], [-0.001, 2.235, 5.5], [-1.938, 7.826, 6.307], [-0.001, 11.18, 6.307], [1.935, 14.534, 6.307], [-0.001, 4.471, 6.307], [1.935, 7.826, 6.307], [3.872, 11.18, 6.307], [-3.875, 11.18, 6.307], [3.872, 4.471, 6.307], [5.809, 7.826, 6.307], [3.872, 13.416, 7.095], [-1.938, 10.062, 7.095], [-0.002, 13.416, 7.095], [5.809, 10.062, 7.095], [-0.002, 6.707, 7.095], [1.935, 10.062, 7.095], [1.935, 16.771, 7.095], [1.935, 3.353, 7.095], [3.872, 6.707, 7.095], [-1.937, 7.827, 8.681], [-0.0, 11.181, 8.681], [1.936, 14.536, 8.681], [-0.0, 4.472, 8.681], [1.936, 7.827, 8.681], [3.873, 11.181, 8.681], [-3.874, 11.181, 8.681], [3.873, 4.472, 8.681], [5.81, 7.827, 8.681], [-3.873, 6.709, 9.472], [-1.937, 10.064, 9.472], [0.0, 13.418, 9.472], [-1.937, 3.354, 9.472], [0.0, 6.709, 9.472], [1.937, 10.064, 9.472], [0.0, 0.0, 9.472], [1.937, 3.354, 9.472], [3.873, 6.709, 9.472], [0.002, 8.943, 10.209], [1.941, 12.315, 10.281], [-3.892, 8.925, 10.283], [1.936, 5.58, 10.234], [3.907, 8.96, 10.3], [-1.949, 5.568, 10.24], [-1.922, 12.317, 10.238], [5.824, 5.581, 10.278], [-0.026, 2.24, 10.251], [3.855, 13.387, 12.023], [-1.866, 10.105, 11.733], [-0.006, 13.404, 11.871], [5.758, 10.058, 12.276], [0.051, 6.795, 11.852], [1.87, 10.038, 11.77], [7.73, 6.686, 12.008], [2.015, 3.353, 11.894], [3.838, 6.673, 11.788], [0.01, 8.977, 12.559], [1.905, 12.266, 12.627], [-3.844, 8.942, 12.586], [1.969, 5.61, 12.542], [3.823, 8.904, 12.649], [-1.876, 5.67, 13.041], [-1.92, 12.278, 12.581], [5.787, 5.571, 12.621], [0.082, 2.284, 13.077], [-1.874, 8.151, 13.496], [-0.023, 11.2, 13.589], [1.891, 14.488, 13.601], [0.29, 4.718, 13.601], [1.929, 7.81, 13.557], [3.298, 10.865, 13.752], [-3.582, 11.006, 13.516], [3.886, 4.444, 13.576], [5.388, 7.519, 13.729], [9.288, 11.327, 16.608], [7.801, 8.88, 15.209], [11.83, 13.257, 16.641], [7.766, 14.07, 16.446], [5.574, 12.37, 15.164], [5.231, 9.672, 16.4], [9.991, 16.091, 16.634], [4.728, 15.219, 16.538], [2.606, 12.714, 16.51], [7.354, 20.382, 16.508], [4.792, 18.408, 16.572], [1.642, 16.203, 16.535], [8.772, 9.449, 19.113], [6.134, 7.308, 19.122], [11.377, 11.529, 19.175], [7.876, 12.525, 19.18], [5.448, 10.382, 19.216], [10.545, 14.639, 19.251], [7.016, 15.568, 19.067], [4.48, 13.314, 19.099], [9.659, 17.775, 19.175], [6.475, 18.567, 19.125], [3.65, 16.495, 19.163], [1.164, 14.22, 19.189], [10.502, 9.921, 21.761], [7.92, 7.685, 21.761], [13.085, 12.157, 21.761], [9.695, 12.996, 21.761], [7.113, 10.76, 21.761], [4.531, 8.523, 21.761], [8.888, 16.071, 21.761], [6.306, 13.834, 21.761], [3.724, 11.598, 21.761], [8.082, 19.146, 21.761], [5.499, 16.909, 21.761], [2.917, 14.673, 21.761], [8.91, 11.18, 24.46], [6.328, 8.944, 24.46], [11.493, 13.416, 24.46], [8.103, 14.255, 24.46], [5.521, 12.019, 24.46], [10.686, 16.492, 24.46], [7.296, 17.33, 24.46], [4.714, 15.094, 24.46], [2.132, 12.857, 24.46], [6.489, 20.405, 24.46], [3.907, 18.169, 24.46], [1.325, 15.932, 24.46]]}, "structure_relaxed_by_DFT": {"cell_angstrom": [[7.747, 6.709, 0.0], [-5.81, 10.063, 0.0], [0.0, 0.0, 29.96]], "elements": ["Na", "Na", "Na", "Na", "Na", "Na", "Na", "Na", "Na", "O", "O", "O", "O", "O", "O", "O", "O", "O", "Na", "Na", "Na", "Na", "Na", "Na", "Na", "Na", "Na", "Na", "Na", "Na", "Na", "Na", "Na", "Na", "Na", "Na", "O", "O", "O", "O", "O", "O", "O", "O", "O", "Na", "Na", "Na", "Na", "Na", "Na", "Na", "Na", "Na", "Na", "Na", "Na", "Na", "Na", "Na", "Na", "Na", "Na", "O", "O", "O", "O", "O", "O", "O", "O", "O", "Na", "Na", "Na", "Na", "Na", "Na", "Na", "Na", "Na", "In", "In", "In", "In", "In", "In", "In", "In", "In", "In", "In", "In", "In", "In", "In", "In", "In", "In", "In", "In", "In", "In", "In", "In", "In", "In", "In", "In", "In", "In", "In", "In", "In", "In", "In", "In", "In", "In", "In", "In", "In", "In", "In", "In", "In", "In", "In", "In"], "positions_angstrom": [[-0.001, 8.944, 5.5], [1.935, 12.298, 5.5], [-3.875, 8.944, 5.5], [1.935, 5.589, 5.5], [3.872, 8.944, 5.5], [-1.938, 5.589, 5.5], [-1.938, 12.298, 5.5], [5.809, 5.589, 5.5], [-0.001, 2.235, 5.5], [-1.938, 7.826, 6.307], [-0.001, 11.18, 6.307], [1.935, 14.534, 6.307], [-0.001, 4.471, 6.307], [1.935, 7.826, 6.307], [3.872, 11.18, 6.307], [-3.875, 11.18, 6.307], [3.872, 4.471, 6.307], [5.809, 7.826, 6.307], [3.872, 13.416, 7.095], [-1.938, 10.062, 7.095], [-0.002, 13.416, 7.095], [5.809, 10.062, 7.095], [-0.002, 6.707, 7.095], [1.935, 10.062, 7.095], [1.935, 16.771, 7.095], [1.935, 3.353, 7.095], [3.872, 6.707, 7.095], [-1.937, 7.827, 8.681], [-0.0, 11.181, 8.681], [1.936, 14.536, 8.681], [-0.0, 4.472, 8.681], [1.936, 7.827, 8.681], [3.873, 11.181, 8.681], [-3.874, 11.181, 8.681], [3.873, 4.472, 8.681], [5.81, 7.827, 8.681], [-3.873, 6.709, 9.472], [-1.937, 10.064, 9.472], [0.0, 13.418, 9.472], [-1.937, 3.354, 9.472], [0.0, 6.709, 9.472], [1.937, 10.064, 9.472], [0.0, 0.0, 9.472], [1.937, 3.354, 9.472], [3.873, 6.709, 9.472], [0.004, 8.945, 10.21], [1.944, 12.316, 10.279], [-3.885, 8.922, 10.283], [1.94, 5.582, 10.234], [3.906, 8.96, 10.298], [-1.95, 5.573, 10.222], [-1.922, 12.318, 10.238], [5.824, 5.58, 10.272], [-0.022, 2.237, 10.218], [3.867, 13.385, 12.029], [-1.86, 10.1, 11.745], [-0.0, 13.399, 11.871], [5.781, 10.069, 12.255], [0.052, 6.79, 11.859], [1.874, 10.037, 11.783], [7.745, 6.677, 11.992], [2.01, 3.347, 11.902], [3.848, 6.677, 11.8], [0.016, 8.97, 12.574], [1.914, 12.268, 12.633], [-3.836, 8.937, 12.597], [1.969, 5.607, 12.546], [3.846, 8.909, 12.648], [-1.88, 5.652, 13.095], [-1.919, 12.279, 12.587], [5.802, 5.57, 12.615], [0.072, 2.275, 13.139], [-1.869, 8.137, 13.528], [-0.016, 11.198, 13.604], [1.894, 14.489, 13.598], [0.292, 4.708, 13.62], [1.955, 7.806, 13.57], [3.35, 10.89, 13.73], [-3.589, 11.008, 13.523], [3.897, 4.455, 13.563], [5.48, 7.557, 13.686], [9.327, 11.398, 16.611], [7.842, 8.898, 15.286], [11.834, 13.302, 16.574], [7.731, 14.155, 16.478], [5.597, 12.327, 15.231], [5.179, 9.554, 16.42], [9.91, 16.211, 16.595], [4.656, 15.237, 16.555], [2.528, 12.707, 16.516], [7.219, 20.322, 16.511], [4.777, 18.344, 16.585], [1.517, 16.162, 16.56], [8.7, 9.441, 19.078], [6.03, 7.31, 19.12], [11.348, 11.517, 19.119], [7.798, 12.499, 19.151], [5.36, 10.396, 19.21], [10.444, 14.604, 19.18], [6.964, 15.578, 19.072], [4.435, 13.321, 19.086], [9.606, 17.763, 19.186], [6.394, 18.541, 19.146], [3.524, 16.484, 19.175], [1.082, 14.189, 19.176], [10.542, 9.922, 21.712], [7.959, 7.686, 21.712], [13.124, 12.158, 21.712], [9.735, 12.997, 21.712], [7.152, 10.761, 21.712], [4.57, 8.524, 21.712], [8.928, 16.072, 21.712], [6.345, 13.836, 21.712], [3.763, 11.599, 21.712], [8.121, 19.147, 21.712], [5.538, 16.91, 21.712], [2.956, 14.674, 21.712], [8.95, 11.181, 24.412], [6.367, 8.945, 24.412], [11.532, 13.418, 24.412], [8.142, 14.256, 24.412], [5.56, 12.02, 24.412], [10.725, 16.493, 24.412], [7.336, 17.331, 24.412], [4.753, 15.095, 24.412], [2.171, 12.858, 24.412], [6.529, 20.406, 24.412], [3.946, 18.17, 24.412], [1.364, 15.934, 24.412]]}, "notes_on_the_results": {"warnings": ["The first layer's atoms have moved sideways against one another by 1.0 Å in rms, so that layer has turned or rearranged under the rest of the film, and the results are for that structure. In PET-MAD this placing takes 0.44 J/m² to part, against a median of 0.42 for all 16.", "The ceramic's top, from which the height is taken, is at its highest Na, and 0.29 Å above the bare face's. Of the atoms in its outer 1 Å, 7 of 9 Na have risen by 0.12 to 0.29 Å and 2 of 9 O have risen by 0.46 to 0.50 Å. The rest have kept their heights within 0.1 Å.", "By PET-MAD's energies of known phases, these two would react, by 0.09 eV an atom. This is their contact before any new phase has grown."]}, "run_times": ["search of a film's placings with PET-MAD (129 atoms): 139 s on 16 vCPUs (AMD EPYC).", "r²SCAN+rVV10 relaxation of a slab, 5 runs (48 to 129 atoms): 48 to 287 s each on 16 vCPUs (AMD EPYC, Intel Xeon).", "r²SCAN+rVV10 levels of a slab (129 atoms): 75 s on 16 vCPUs (Intel Xeon)."]}